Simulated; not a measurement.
{"material": "amorphous Ge₂₁S₇₉", "nominal_atomic_percent": {"Ge": 21.0, "S": 79.0}, "how_its_cells_were_made": "A learned potential (a NEP) cooled 6 melts of about 100 atoms (starting temperature 1200 K) at 0.7 K/ps, under 0.3 GPa, and another, PET-MAD, annealed them. VASP, in r²SCAN+rVV10 without spin, then relaxed each glass's atoms and volume at 0 K. The melts were cooled under a load, which was chosen to bring six trial glasses near their measured densities. So fast a quench leaves more disorder than a real glass has, and the composition may really crystallise or unmix.", "cell": "Number 3 of 6. One cell's values scatter about the glass's.", "atoms_in_the_cell": {"Ge": 21, "S": 79}, "structure": {"method": "A learned potential's quench, last relaxed in r²SCAN+rVV10 by our DFT code.", "cubic_cell_side_angstrom": 13.985, "positions_angstrom": {"Ge": [[2.84, 6.3, 9.26], [0.79, 5.36, 1.6], [3.78, 0.67, 12.38], [8.1, 13.35, 9.84], [8.76, 2.72, 9.94], [5.46, 1.69, 5.98], [9.64, 3.02, 3.05], [2.57, 8.77, 7.73], [12.99, 3.5, 3.73], [13.23, 10.0, 8.11], [5.07, 7.72, 5.46], [10.75, 9.66, 5.87], [3.85, 8.46, 0.73], [7.7, 8.84, 4.98], [9.7, 4.75, 11.86], [0.4, 0.63, 11.81], [4.64, 4.4, 6.67], [3.04, 0.16, 9.69], [2.91, 5.88, 12.66], [8.1, 11.13, 7.33], [12.96, 3.01, 9.64]], "S": [[12.76, 8.84, 6.24], [7.73, 4.1, 3.48], [10.48, 11.3, 11.01], [8.16, 4.86, 10.23], [3.58, 2.1, 10.65], [3.82, 8.29, 9.51], [5.8, 7.29, 0.63], [6.25, 2.8, 2.88], [13.94, 10.9, 3.09], [13.45, 9.86, 12.81], [6.25, 1.06, 3.99], [2.02, 12.91, 4.57], [7.01, 12.21, 0.53], [9.89, 1.09, 4.22], [10.01, 2.43, 8.07], [2.65, 4.68, 0.54], [4.07, 5.8, 5.06], [4.14, 10.69, 0.68], [7.01, 11.44, 10.3], [5.4, 13.78, 7.22], [4.52, 4.9, 8.81], [11.6, 1.38, 8.83], [12.93, 4.42, 0.73], [10.31, 0.37, 1.18], [9.77, 8.32, 4.37], [1.46, 6.84, 7.59], [3.67, 9.39, 5.91], [3.39, 13.57, 7.56], [8.82, 13.19, 7.73], [6.23, 10.83, 8.51], [2.72, 8.07, 12.86], [13.21, 0.01, 3.38], [4.07, 12.82, 11.16], [8.87, 5.3, 13.89], [5.31, 1.08, 13.96], [11.03, 4.6, 3.78], [10.08, 2.55, 11.72], [9.18, 13.78, 2.77], [7.5, 11.06, 5.2], [9.39, 9.92, 11.97], [1.24, 0.5, 3.47], [12.52, 8.71, 9.8], [11.69, 5.75, 11.47], [1.97, 11.35, 3.23], [5.95, 7.1, 12.58], [13.13, 2.58, 1.66], [3.46, 2.65, 5.95], [6.08, 8.34, 3.54], [12.02, 5.08, 9.56], [10.1, 6.67, 0.79], [0.63, 7.6, 1.61], [0.36, 1.86, 6.7], [0.84, 4.76, 3.77], [6.66, 3.43, 6.73], [0.08, 8.8, 11.15], [1.86, 0.64, 13.5], [0.65, 3.33, 8.11], [12.22, 12.0, 8.17], [6.9, 7.67, 6.72], [9.05, 8.5, 0.82], [6.92, 13.92, 13.38], [9.59, 2.3, 0.9], [12.66, 2.33, 5.65], [5.9, 10.78, 13.55], [0.83, 13.81, 9.78], [1.58, 5.45, 10.91], [13.63, 2.71, 11.75], [9.7, 13.19, 11.42], [7.03, 1.32, 10.09], [10.18, 9.91, 13.96], [12.55, 12.44, 6.19], [9.58, 9.52, 7.78], [2.43, 8.05, 2.49], [12.87, 13.18, 12.6], [1.38, 10.61, 8.11], [10.85, 11.81, 5.19], [5.03, 5.31, 12.12], [13.18, 12.47, 1.98], [0.34, 11.68, 13.0]]}}, "density": {"method": "The volume that VASP's r²SCAN+rVV10 gave after the learned potential's quench.", "known_error": "It was about 4% under the measured density in 32 chalcogenide glasses and films.", "g_per_cm3": 2.46}, "thermal_conductivity": {"method": "Calculated by the harmonic theory of Allen and Feldman, in r²SCAN+rVV10 without spin, by our plane-wave PAW DFT code. That relaxed the cell's atoms again at its volume, to 0.003 eV/Å, and found its force constants by perturbation theory, at 300 eV and Γ. They were interpolated to 4×4×4 wavevectors, with the long-ranged forces of the Born charges. A mode's diffusivity sums its couplings to the others by the heat flux, and we gave that sum's delta function a Gaussian's standard deviation of 0.64 meV, which is four spacings of the lower half of the modes. The modes have Bose–Einstein statistics, and the structure is frozen at every temperature. Anharmonicity, the long free paths of sound waves, any electrons' heat and a film's interfaces are left out.", "known_error": "It usually reads low, and it failed its check on changes. For about 35 chalcogenide glasses and films at room temperature, it gave a median of about 0.75 of the measured value, and 0.6 to 1.15 for eight in ten. Most bulk selenides read about 0.7, as did Ge₂Sb₂Te₅, the best-measured film, while one laboratory's films and two Te-rich glasses mostly read high. It followed the changes among bulk Ge–Ga–Se glasses, but among like tellurides it did worse than assuming none. Other temperatures are unchecked, and many such glasses soften or crystallise below 600 K.", "cautions": ["Some of these results are doubtful; see the notes after them."], "at_300_k_w_per_m_k": 0.174, "along_x_y_and_z_at_300_k_w_per_m_k": [0.201, 0.163, 0.157], "by_temperature_w_per_m_k": {"100 K": 0.145, "150 K": 0.159, "200 K": 0.167, "250 K": 0.171, "300 K": 0.174, "400 K": 0.177, "500 K": 0.178, "600 K": 0.179}, "notes_on_the_results": {"cautions": ["In this cell, some interpolated modes away from Γ are imaginary, and are left out."]}}, "dielectric_response": {"method": "Perturbation theory in r²SCAN+rVV10 by our DFT code, on one shifted k-point, with the ions' part from the harmonic modes at Γ. One soft mode can dominate that part in a cell.", "known_error": "These weren't checked against measurements, and defect levels in a quenched cell's gap can inflate them. In 99 chalcogenide cells the electronic constant was a median 6% above that of a method in VASP, and the static one 9%.", "electronic_dielectric_constant": 4.45, "static_dielectric_constant": 8.49, "mean_born_charges_e": {"Ge": 2.38, "S": -0.63}}, "run_times": ["r²SCAN+rVV10 relaxation, perturbation theory with a field and Allen–Feldman sums in our DFT code (100 atoms): 530 s on 16 vCPUs (AMD EPYC)."]}